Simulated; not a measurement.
{"material": "InSe on SnS₂", "family": "stacked monolayers of unlike semiconductors", "design": {"first": "SnS2", "second": "InSe"}, "what": "The band offsets of one monolayer on another. The barrier for an electron is the second sheet's conduction edge less the first's, and for a hole the first's valence edge less the second's. Where a sheet's two faces are of different elements, the one named last faces the other sheet. A polar sheet's free structure may be given either way up. No sheet's stability was tested. Structures are Cartesian, in Å.", "method": "Each free sheet is relaxed in r²SCAN+rVV10 within its structure type, after a rough relaxation in PBEsol. Its band edges against the vacuum are HSE06's, with r²SCAN's shift by spin–orbit coupling. A slightly strained common cell, relaxed in r²SCAN+rVV10, adds the dipole that joining makes. It stands for a twisted or incommensurate stack, on which the spacing and binding depend. The sheets' mixing of states and screening of each other are left out, as are excitons, and an alloy is one ordered cell. All is in VASP, without spin polarisation.", "check_against_measurements": {"summary": "No barrier for electrons was scored against a measurement in this family. Five between dichalcogenides of Mo, W or Pt were missed by 0.07 eV on average (Baranowski 2017, Li 2021, Catanzaro 2023, Zhao 2024, Zhang 2025). The one that was found for another sheet, from MoS₂ into BN, is converted from two measurements for holes that disagree (Xing 2020, Huberich 2026), and the calculation is 1.3 eV under their mean. The barrier for holes failed its check, mostly through doubtful measurements that it missed by up to 2.8 eV, as from WSe₂ into SnS₂ (Zribi 2019). It was 0.4 to 0.5 eV too small into BN from three dichalcogenides (Ulstrup 2019, Sushko 2020, Magorrian 2022), and 0.4 too large from MoSe₂ into PbI₂ (Xiao 2020). From WS₂ into GaS it is 0.97 eV, against 0.58 for stoichiometric GaS and 0.92 for a sulphur-poor film (Lu 2021). The least change below is a guess from those misses. No binding energy was checked.", "properties": {"barrier for electrons": {"bar": "unchecked", "least_change_taken_as_resolved": "0.6 eV"}}, "failed": {"barrier for holes": "an error in a change of 1.12 eV, against a bar of 0.35 and 1.07 for predicting no change, mostly through three doubtful measurements among nine"}}, "first": {"name": "SnS2", "formula": "SnS2", "structure_type": "octahedra, like CdI₂", "edges_against_the_facing_vacuum_eV": {"r2SCAN": {"valence": -7.094, "conduction": -5.125}, "HSE06": {"valence": -7.396, "conduction": -4.936}, "HSE06_with_spin_orbit_shift": {"valence": -7.391, "conduction": -4.934}}, "edges_in_this_cell's_zone": ["0.28 Å⁻¹ from Γ", "M"], "gap_eV": 2.457, "least_direct_gap_eV": 2.74, "vacuum_rise_from_far_to_facing_side_eV": 0.0, "before_relaxing": {"symbols": ["S", "Sn", "S"], "cell": [[3.4892, 0.0, 0.0], [-1.7446, 3.021736, 0.0], [0.0, 0.0, 16.753491]], "positions": [[-0.0, 2.014491, 7.0], [0.0, 0.0, 8.376745], [1.7446, 1.007245, 9.753491]]}, "relaxed": {"symbols": ["S", "Sn", "S"], "cell": [[3.656027, 0.0, 0.0], [-1.828014, 3.166213, 0.0], [0.0, 0.0, 16.933342]], "positions": [[-0.0, 2.110808, 7.0], [-0.0, 0.0, 8.466671], [1.828014, 1.055404, 9.933342]]}}, "second": {"name": "InSe", "formula": "InSe", "structure_type": "like GaSe, with pairs of bonded cations", "edges_against_the_facing_vacuum_eV": {"r2SCAN": {"valence": -6.247, "conduction": -4.191}, "HSE06": {"valence": -6.51, "conduction": -4.098}, "HSE06_with_spin_orbit_shift": {"valence": -6.481, "conduction": -4.092}}, "edges_in_this_cell's_zone": ["0.26 Å⁻¹ from Γ", "Γ"], "gap_eV": 2.388, "least_direct_gap_eV": 2.426, "vacuum_rise_from_far_to_facing_side_eV": 0.0, "before_relaxing": {"symbols": ["Se", "In", "In", "Se"], "cell": [[4.0348, 0.0, 0.0], [-2.0174, 3.494239, 0.0], [0.0, 0.0, 19.238218]], "positions": [[0.0, 2.329493, 7.0], [0.0, 0.0, 8.199109], [0.0, 0.0, 11.039109], [0.0, 2.329493, 12.238218]]}, "relaxed": {"symbols": ["Se", "In", "In", "Se"], "cell": [[4.011502, 0.0, 0.0], [-2.005751, 3.474063, 0.0], [0.0, 0.0, 19.338105]], "positions": [[-0.0, 2.316042, 7.0], [-0.0, 0.0, 8.276036], [-0.0, 0.0, 11.062069], [-0.0, 2.316042, 12.338105]]}}, "alignment": "type II, with electrons in SnS₂ and holes in InSe, 1.55 eV apart", "barriers_from_first_into_second_eV": {"electron": 0.838, "hole": -0.906}, "stack": {"principal_strains": [[-0.016, -0.016], [0.0168, 0.0168]], "spacing_A": 3.45, "rigid_binding_meV_per_A2": 11.86, "rise_of_second_sheet_by_the_dipole_eV": -0.004, "before_relaxing": {"symbols": ["S", "Sn", "S", "S", "Sn", "S", "S", "Sn", "S", "S", "Sn", "S", "S", "Sn", "S", "S", "Sn", "S", "S", "Sn", "S", "S", "Sn", "S", "S", "Sn", "S", "Se", "In", "In", "Se", "Se", "In", "In", "Se", "Se", "In", "In", "Se", "Se", "In", "In", "Se", "Se", "In", "In", "Se", "Se", "In", "In", "Se", "Se", "In", "In", "Se"], "cell": [[10.792216, 0.0, 0.0], [-5.396108, 9.346334, 0.0], [0.0, 0.0, 25.610447]], "positions": [[0.0, 2.076963, 7.0], [0.0, 0.0, 8.466671], [1.798703, 1.038481, 9.933342], [-1.798702, 5.192407, 7.0], [-1.798703, 3.115445, 8.466671], [1e-06, 4.153926, 9.933342], [-3.597405, 8.307852, 7.0], [-3.597406, 6.23089, 8.466671], [-1.798702, 7.269371, 9.933342], [3.597406, 2.076963, 7.0], [3.597405, 0.0, 8.466671], [5.396109, 1.038481, 9.933342], [1.798703, 5.192407, 7.0], [1.798703, 3.115445, 8.466671], [3.597406, 4.153926, 9.933342], [0.0, 8.307852, 7.0], [-0.0, 6.23089, 8.466671], [1.798703, 7.269371, 9.933342], [7.194811, 2.076963, 7.0], [7.194811, 0.0, 8.466671], [8.993514, 1.038481, 9.933342], [5.396108, 5.192407, 7.0], [5.396108, 3.115445, 8.466671], [7.194811, 4.153926, 9.933342], [3.597405, 8.307852, 7.0], [3.597405, 6.23089, 8.466671], [5.396108, 7.269371, 9.933342], [6.47698, 1.060127, 18.610447], [8.018726, 2.840381, 17.334411], [8.018726, 2.840381, 14.548378], [6.47698, 1.060127, 13.272342], [3.39349, 3.730508, 18.610447], [4.935235, 5.510762, 17.334411], [4.935235, 5.510762, 14.548378], [3.39349, 3.730508, 13.272342], [-2.773491, 9.071271, 18.610447], [4.164363, 1.505191, 17.334411], [4.164363, 1.505191, 14.548378], [-2.773491, 9.071271, 13.272342], [0.31, 6.40089, 18.610447], [1.851745, 8.181144, 17.334411], [1.851745, 8.181144, 14.548378], [0.31, 6.40089, 13.272342], [-0.460873, 2.395318, 18.610447], [1.080872, 4.175572, 17.334411], [1.080872, 4.175572, 14.548378], [-0.460873, 2.395318, 13.272342], [4.164363, 7.73608, 18.610447], [0.31, 0.17, 17.334411], [0.31, 0.17, 14.548378], [4.164363, 7.73608, 13.272342], [7.247853, 5.065699, 18.610447], [-2.002618, 6.845953, 17.334411], [-2.002618, 6.845953, 14.548378], [7.247853, 5.065699, 13.272342]]}, "relaxed": {"symbols": ["S", "Sn", "S", "S", "Sn", "S", "S", "Sn", "S", "S", "Sn", "S", "S", "Sn", "S", "S", "Sn", "S", "S", "Sn", "S", "S", "Sn", "S", "S", "Sn", "S", "Se", "In", "In", "Se", "Se", "In", "In", "Se", "Se", "In", "In", "Se", "Se", "In", "In", "Se", "Se", "In", "In", "Se", "Se", "In", "In", "Se", "Se", "In", "In", "Se"], "cell": [[10.792216, 0.0, 0.0], [-5.396108, 9.346334, 0.0], [0.0, 0.0, 25.710892]], "positions": [[-0.004191, 2.075736, 7.010288], [-0.000176, 0.000227, 8.500173], [1.79235, 1.048793, 9.987986], [-1.800798, 5.191343, 7.013975], [8.993753, 3.111871, 8.4974], [0.000807, 4.156041, 9.990738], [-3.596715, 8.311874, 7.011197], [7.195254, 6.230079, 8.495879], [-1.800908, 7.266045, 9.993091], [3.589532, 2.075505, 7.002615], [3.593162, 1.7e-05, 8.498244], [5.379643, 1.041573, 9.97802], [1.794412, 5.193858, 7.009948], [1.796389, 3.116303, 8.49262], [3.602225, 4.16275, 9.963942], [9.3e-05, 8.306551, 7.015421], [-0.000285, 6.231063, 8.505066], [1.805292, 7.272856, 9.989655], [7.197808, 2.066762, 7.005231], [7.194165, -0.000818, 8.500019], [8.989956, 1.032795, 9.991803], [5.401188, 5.198423, 7.0], [5.394611, 3.113756, 8.478818], [7.190126, 4.136554, 9.974131], [3.600564, 8.309409, 7.00986], [3.599605, 6.233965, 8.489291], [5.40722, 7.265197, 9.983852], [6.478963, 1.061267, 18.707127], [8.020644, 2.842579, 17.467518], [8.023833, 2.842646, 14.672086], [6.487184, 1.061671, 13.436883], [3.393436, 3.730303, 18.705299], [4.936151, 5.513119, 17.468337], [4.934546, 5.51529, 14.675589], [3.392888, 3.721822, 13.456175], [-2.773969, 9.071872, 18.708713], [4.166871, 1.50308, 17.468332], [4.167037, 1.49496, 14.676566], [-2.768714, 9.066304, 13.425775], [0.310486, 6.40128, 18.710892], [1.84964, 8.180184, 17.46758], [1.849566, 8.178016, 14.673694], [0.308093, 6.398929, 13.423579], [-0.46, 2.395111, 18.707527], [1.08002, 4.17801, 17.467992], [1.072071, 4.175387, 14.674988], [-0.457702, 2.394521, 13.421798], [4.164143, 7.738041, 18.70673], [0.311574, 0.171141, 17.465904], [0.311206, 0.170155, 14.667833], [4.15686, 7.738093, 13.42882], [7.248654, 5.067016, 18.707182], [-1.999457, 6.84766, 17.468112], [-1.998131, 6.848939, 14.675543], [7.250053, 5.077876, 13.441481]]}}, "run_times": ["r²SCAN+rVV10 relaxation of a free sheet in VASP, on 9×9 k-points (3 atoms): 256 s on 16 vCPUs (AMD EPYC).", "r²SCAN and HSE06 bands of a free sheet in VASP, on 18×18 k-points (3 atoms): 174 s on 16 vCPUs (Intel Xeon).", "r²SCAN bands of a free sheet with spin–orbit coupling in VASP, on 36×36 k-points (3 atoms): 240 s on 16 vCPUs (Intel Xeon).", "r²SCAN+rVV10 relaxation of a free sheet in VASP, on 8×8 k-points (4 atoms): 367 s on 16 vCPUs (AMD EPYC).", "r²SCAN and HSE06 bands of a free sheet in VASP, on 12×12 k-points (4 atoms): 353 s on 16 vCPUs (AMD EPYC).", "r²SCAN bands of a free sheet with spin–orbit coupling in VASP, on 24×24 k-points (4 atoms): 667 s on 16 vCPUs (AMD EPYC).", "r²SCAN+rVV10 search for the stack's spacing in VASP, on 2×2 k-points (55 atoms): 1,439 s on 16 vCPUs (AMD EPYC).", "r²SCAN+rVV10 relaxation of the stack in VASP, on 2×2 k-points (55 atoms): 1,888 s on 16 vCPUs (AMD EPYC).", "r²SCAN+rVV10 energy and dipole of the stack in VASP, on 2×2 k-points (55 atoms): 930 s on 16 vCPUs (Intel Xeon).", "r²SCAN+rVV10 energy and dipole of the stack's lower sheet in VASP, on 2×2 k-points (27 atoms): 349 s on 16 vCPUs (AMD EPYC).", "r²SCAN+rVV10 energy and dipole of the stack's upper sheet in VASP, on 2×2 k-points (28 atoms): 791 s on 16 vCPUs (AMD EPYC)."]}